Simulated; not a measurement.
{"formula": "Ca3MnTa3N8", "space_group": "R-3m", "property": "electric field gradients and quadrupole couplings", "method": {"name": "r²SCAN", "program": "dft", "known_error": "In our tests on 74 crystals, none a known magnet or with a U, 83 quadrupole couplings lay typically 10% from the measured ones, but small ones can be far off, and in four salts with nearly degenerate d orbitals Fe's Mössbauer splittings were mostly 1.6 to 3 times too large."}, "notes": ["The gradients are for atoms at rest. Vzz is the tensor's principal value of largest size. A coupling is the size of eQVzz/h, for the isotope's tabulated quadrupole moment Q (Stone, IAEA, INDC(NDS)-0833, 2021). A site's number counts its element's sites in the structure's order.", "Spin–orbit coupling is left out, which can move the gradients at and beside Ta. In our tests it moved some heavy elements' by next to nothing, and Bi's in Bi₂Se₃ by over half.", "The gradients are those of the magnetic state, whose order, uneven filling of the orbitals or slight distortion can give a site a gradient or an asymmetry that the structure's symmetry forbids. Where it makes a site's atoms differ, the largest is given. An NQR line leaves out the hyperfine field of that order, which would split it.", "The remaining notes are on the crystal's structure and ground state.", "r²SCAN can give a metal moments that are too large, or that the real one lacks, and can choose the wrong order."], "caution": "Some of these results are doubtful; see the notes after them.", "values": {"sites": {"Ca": {"Vzz_1e21_V_per_m2": -3.72, "asymmetry": 0.11, "isotope": "43Ca", "quadrupole_coupling_size_MHz": 3.67, "highest_NQR_line_MHz": 0.786}, "Mn": {"Vzz_1e21_V_per_m2": -1.88, "asymmetry": 0.0, "Vzz_axis": "along c", "isotope": "55Mn", "quadrupole_coupling_size_MHz": 15.0, "highest_NQR_line_MHz": 4.49}, "Ta": {"Vzz_1e21_V_per_m2": -11.5, "asymmetry": 0.47, "isotope": "181Ta", "quadrupole_coupling_size_MHz": 885, "highest_NQR_line_MHz": 185}, "N1": {"Vzz_1e21_V_per_m2": -0.02}, "N2": {"Vzz_1e21_V_per_m2": 3.25, "asymmetry": 0.08, "isotope": "14N", "quadrupole_coupling_size_MHz": 1.61, "highest_NQR_line_MHz": 1.24}}}, "structure": {"cell": {"a": 6.199, "c": 16.685}, "sites": [["Ca", "9d", 0.5, 0, 0.5], ["Mn", "3a", 0, 0, 0], ["Ta", "9e", 0.5, 0, 0], ["N", "6c", 0, 0, 0.2623], ["N", "18h", 0.1642, 0.8358, 0.0655]], "relaxed_in": "r²SCAN", "starting_structure": "a calculated one from the Alexandria database"}, "ground_state": {"method": "r²SCAN", "program": "dft", "energy_above_hull_meV_per_atom": 61, "magnetic_order": "antiferromagnetic", "kind_of_order_is_decided_in_this_method": false}, "notes_on_the_results": {"notes": ["By Löwdin's projections, Mn's d orbitals hold 5.26 electrons, and dxy + dx²−y² − (dxz + dyz)/2 − dz² is −0.07, with z along the axis of Vzz. These counts move charge from anions to cations, so they compare only between sites with like neighbours, and to about 0.03 electron. A positive imbalance makes Vzz more positive, but uneven p orbitals, which aren't counted, often outweigh it.", "At Ca, Ta, N1 and N2, a coarser mesh of k-points may change the gradient by up to a quarter, or by 0.04 × 10²¹ V/m² where it is small.", "At N1 the asymmetry comes out as 0.00, and 14N's coupling and highest NQR line as 0.0085 and 0.0064 MHz. Only Vzz is given as a value, and it shows only that the gradient is near zero, since in a metal so small a one may be mostly the k-mesh's noise.", "The remaining notes are on the crystal's structure and ground state.", "The magnetic order is undecided, since the lowest states are too close to rank with confidence.", "The ground state's Fermi level lies about 0.9 eV above a gap of about 0.5 eV, with 2 electrons between them for every 30 atoms.", "Without a U, r²SCAN may turn an insulating nitride with moments into a metal: in our tests HSE06 opened a gap of over 0.3 eV in 12 of 40 such metals."]}, "run_times": {"this_property": ["r²SCAN single point with electric field gradients, 2 runs (30 atoms, spin-polarised): 22 s (196 k-points) and 29 s (338 k-points) on 16 vCPUs (AMD EPYC).", "r²SCAN single point (30 atoms, 256 k-points, spin-polarised): 22 s on 16 vCPUs (AMD EPYC).", "Together these used 19 vCPU-minutes."]}}